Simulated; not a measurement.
{"formula": "MgTa2Rh3", "space_group": "P4/mmm", "property": "electric field gradients and quadrupole couplings", "method": {"name": "r²SCAN", "program": "dft", "known_error": "In our tests on 74 crystals, 83 quadrupole couplings of various elements lay typically 10% from the measured ones, and within 25% four times in five, though small ones can be far off."}, "notes": ["The gradients are for atoms at rest. Vzz is the tensor's principal value of largest size. A coupling is the size of eQVzz/h, for the isotope's tabulated quadrupole moment Q (Stone, IAEA, INDC(NDS)-0833, 2021). A site's number counts its element's sites in the structure's order.", "Spin–orbit coupling is left out, which can move the gradients at and beside Ta. In our tests it moved some heavy elements' by next to nothing, and Bi's in Bi₂Se₃ by over half."], "caution": "Some of these results are doubtful; see the notes after them.", "values": {"sites": {"Mg": {"Vzz_1e21_V_per_m2": 0.02}, "Ta": {"Vzz_1e21_V_per_m2": 2.83, "asymmetry": 0.0, "isotope": "181Ta", "quadrupole_coupling_size_MHz": 217, "highest_NQR_line_MHz": 46.4}, "Rh1": {"Vzz_1e21_V_per_m2": -1.51, "asymmetry": 0.0}, "Rh2": {"Vzz_1e21_V_per_m2": 2.84, "asymmetry": 0.0}}}, "structure": {"cell": {"a": 2.967, "c": 10.553}, "sites": [["Mg", "1a", 0, 0, 0], ["Ta", "2g", 0, 0, 0.3242], ["Rh", "1d", 0.5, 0.5, 0.5], ["Rh", "2h", 0.5, 0.5, 0.1662]], "relaxed_in": "r²SCAN", "starting_structure": "a calculated one from the Alexandria database"}, "ground_state": {"method": "r²SCAN", "program": "dft", "energy_above_hull_meV_per_atom": 54, "magnetic_order": "none"}, "notes_on_the_results": {"notes": ["At Ta, Rh1 and Rh2, a coarser mesh of k-points may change the gradient by up to a quarter, or by 0.04 × 10²¹ V/m² where it is small.", "At Mg the asymmetry comes out as 0.00, with Vzz along c, and 25Mg's coupling and highest NQR line as 0.111 and 0.033 MHz. Only Vzz is given as a value, and it shows only that the gradient is near zero, since in a metal so small a one may be mostly the k-mesh's noise."]}, "run_times": {"this_property": ["r²SCAN single point with electric field gradients (6 atoms, 4,232 k-points): 10 s on 16 vCPUs (AMD EPYC).", "r²SCAN single point with electric field gradients (6 atoms, 1,936 k-points): 21 s on 4 vCPUs (AMD EPYC).", "Together these used 4.1 vCPU-minutes."]}}